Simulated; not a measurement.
{"material": "amorphous SiO₂/largely crystalline HfO₂ with an oxide layer of Tc", "family": "dipole layers between amorphous silica and largely crystalline hafnia", "design": {"dopant": "Tc", "codopant": null, "share": 50}, "added_cations_1e14_per_cm2": {"Tc": 7.26}, "method": "Learned potentials made this structure. NEP89 quenched the two films, and PET-MAD relaxed them, and then, with every mass set to 25 u, melted the middle of the stack at 5000 K, held it at 3200 K for 4.5 ps, cooled it to 1400 K in 9 ps and then to 100 K, and relaxed it. r²SCAN at 500 eV (PAW, Γ point, dipole correction) then relaxed it for up to 12 steps, towards 0.12 eV/Å. Atoms tagged 0 stayed where the potentials put them, and those tagged 2 moved as one body. The undoped stacks' and crystalline oxides' values were calculated beforehand in the DFT code, with the same PAW files. A threshold shift is the vacuum step of a blank, which is the same stack with a layer of HfO₂, less this stack's. In trials with Tc alone, no chain of bonds joined the silica to the hafnia in 8 of 11 cells. The shift of such a cell is that of two separate faces with the oxide between them, and not of a bonded gate stack.", "check_against_measurements": "This method missed its check: for six elements, differences between mean shifts were 0.32 V off, where 0.25 was allowed and predicting no change gives 0.44. That supports a large change's direction, and not its size. The other quantities are unchecked. No measured shift was compared for Tc.", "limits": "There is no silicon channel, gate metal or fixed charge, and the layer was put at the interface by hand. The potentials have no explicit long-range electrostatics. PET-MAD's energies favour large dipoles more than r²SCAN's do, so it probably exaggerates differences between layers. The slab's free faces can set its gap. The melt's height is fixed by an assumed volume for each oxide, which the added thickness mostly repeats.", "note": "This is one small glass. Its step scatters from glass to glass by 0.6 to 1.2 V, depending on the layer, so only the mean of many is a prediction. A state's shares are as the DFT code divides it among the atoms, and another division would give other shares.", "zero_of_the_shifts": "The blank only adds HfO₂ to HfO₂, which should shift nothing, yet its vacuum step lies 0.26 ± 0.05 V from that of the stack with no layer, for an unknown cause. So the zero of these shifts is unsure by about that much, and those from the blank were mostly more negative than the measured ones.", "r2SCAN": {"vacuum_step_hafnia_less_silica_eV": -1.429, "slab_gap_eV": 1.754, "highest_filled_state_shares": {"O": 0.95, "Si": 0.0, "Hf": 0.05, "Tc": 0.0}, "lowest_empty_state_shares": {"O": 0.48, "Si": 0.0, "Hf": 0.03, "Tc": 0.49}, "threshold_shift_V": 0.422, "largest_force_left_eV_per_angstrom": 1.209, "dopants": {"Tc": {"effective_coordination_number": 3.93, "oxygen_bond_angstrom": 1.722, "share_of_its_oxygens_on_Si": 0.06, "share_of_its_oxygens_on_Hf": 0.31}}, "Si_O_Si_bridges": 47, "oxygens_on_one_Si": 2, "O_O_bonds": 0}, "structure_from_the_learned_potentials": {"cell_angstrom": [10.5, 10.5, 32.0], "elements": "O Si O Si O O O O O O Si O Si O O O O Si O Si O O O Si O O Si O O O O Si Si Si O O Si O Si O O O O O O O Si Si Si O Si O Si Si O Si O O O O Si O Si Si O O O O O O Si O O Hf O O Hf Hf Hf Hf O Hf O O Hf O Hf Hf Hf Hf O Hf O O O Hf O O Hf Hf O O O O O O O O O O O Hf Hf O O O O O Hf O Hf Hf O Hf Hf O O O Hf O O O O O O O Hf O O O O O O O O Tc O O Tc Tc Tc Tc O O O O Tc O O O O Tc O O O O O O Tc O O O O O O O O O O O", "tags": "011100111010010010100100011001100000111000110001110100000111101111111011211212222112122221111221122112222122121211212221211211122221121111121211111111111111111111111111111111111111", "positions_angstrom": [[3.092, 1.121, 7.383], [0.368, 8.655, 11.143], [5.388, 5.919, 9.507], [5.824, 9.095, 10.582], [2.183, 6.984, 5.592], [3.866, 6.94, 7.633], [1.768, 2.192, 9.413], [10.198, 8.201, 9.72], [2.853, 0.744, 11.321], [9.058, 6.115, 8.301], [2.851, 9.854, 10.47], [5.565, 9.463, 7.225], [1.804, 0.98, 8.349], [0.278, 5.758, 10.255], [3.583, 2.873, 5.569], [0.832, 9.074, 6.23], [9.421, 1.461, 9.759], [8.568, 6.41, 6.791], [1.972, 10.088, 9.132], [7.041, 9.083, 7.786], [3.903, 4.361, 7.866], [10.489, 7.523, 12.23], [1.005, 6.893, 7.904], [4.42, 4.039, 6.352], [9.868, 6.897, 5.901], [5.672, 7.747, 11.435], [6.902, 1.26, 11.62], [9.535, 0.22, 5.222], [8.294, 2.97, 7.852], [0.557, 2.072, 11.744], [4.343, 9.45, 10.053], [8.001, 0.454, 5.755], [0.483, 0.132, 5.957], [3.167, 1.306, 5.778], [6.786, 10.088, 5.017], [8.024, 4.979, 6.168], [3.034, 4.989, 11.445], [7.175, 5.725, 11.47], [8.272, 4.589, 11.739], [7.524, 7.674, 7.033], [7.779, 2.079, 5.576], [0.487, 0.898, 7.404], [6.904, 8.917, 9.375], [10.23, 3.901, 17.176], [7.997, 10.326, 7.284], [5.934, 3.531, 6.559], [3.774, 6.914, 5.988], [8.274, 2.57, 9.431], [2.025, 2.115, 11.025], [2.009, 8.682, 11.198], [7.532, 3.424, 6.5], [4.525, 5.407, 11.947], [3.947, 5.738, 8.739], [5.308, 9.598, 5.628], [4.627, 8.132, 5.276], [0.841, 7.464, 6.38], [4.285, 0.281, 5.21], [6.893, 1.956, 10.123], [6.364, 10.256, 11.536], [10.294, 10.094, 11.477], [9.82, 1.107, 11.307], [4.343, 5.45, 5.524], [10.369, 6.728, 9.047], [5.685, 6.176, 11.09], [8.594, 3.873, 10.334], [1.823, 5.565, 12.343], [2.902, 3.378, 11.474], [2.881, 5.606, 9.934], [8.448, 1.253, 12.154], [1.712, 0.873, 5.146], [0.339, 5.984, 11.873], [5.966, 1.939, 12.777], [3.73, 3.04, 24.976], [1.277, 1.458, 21.773], [7.738, 8.039, 18.44], [8.93, 8.286, 26.931], [9.05, 6.636, 22.808], [10.227, 3.035, 26.559], [2.316, 8.288, 25.458], [4.979, 3.036, 26.56], [6.451, 10.036, 25.168], [6.684, 8.138, 21.323], [10.323, 1.017, 23.035], [8.98, 6.534, 24.973], [8.81, 10.22, 22.8], [8.93, 1.288, 26.93], [10.227, 6.535, 26.558], [10.228, 10.034, 26.56], [7.564, 1.285, 25.455], [8.683, 0.661, 19.607], [0.296, 6.192, 21.944], [1.68, 4.758, 21.359], [2.578, 8.264, 23.379], [8.979, 10.034, 24.973], [3.681, 8.288, 26.934], [1.434, 10.059, 18.76], [8.755, 2.5, 18.669], [3.681, 4.792, 26.935], [2.315, 4.788, 25.459], [4.068, 2.927, 22.887], [8.231, 4.78, 23.321], [0.872, 4.786, 26.981], [3.681, 1.289, 26.933], [8.931, 4.787, 26.931], [1.202, 6.537, 25.17], [6.718, 0.524, 18.705], [8.981, 3.036, 24.972], [6.124, 8.285, 26.979], [7.986, 9.665, 20.911], [6.452, 3.035, 25.17], [0.317, 3.338, 22.099], [4.978, 10.035, 26.56], [1.351, 8.102, 21.686], [7.677, 3.645, 12.88], [6.123, 1.285, 26.981], [2.548, 4.794, 23.283], [1.202, 3.036, 25.171], [1.202, 10.038, 25.171], [7.565, 4.785, 25.455], [2.744, 2.908, 21.337], [2.314, 1.287, 25.459], [4.071, 6.406, 22.875], [2.813, 2.081, 15.18], [7.564, 8.286, 25.456], [3.838, 10.057, 22.882], [7.018, 1.583, 15.223], [2.318, 10.084, 21.515], [3.73, 10.037, 24.975], [4.978, 6.535, 26.559], [6.451, 6.535, 25.168], [3.731, 6.538, 24.975], [1.762, 7.456, 14.73], [10.147, 8.605, 22.596], [0.873, 8.286, 26.983], [7.963, 6.71, 21.206], [7.713, 1.324, 23.453], [8.946, 2.923, 22.785], [9.762, 9.986, 18.086], [5.763, 3.923, 19.549], [0.873, 1.285, 26.983], [3.412, 3.817, 17.186], [6.123, 4.784, 26.981], [2.566, 1.316, 23.405], [7.999, 9.128, 15.941], [7.968, 4.017, 15.327], [4.843, 5.336, 19.447], [3.168, 4.928, 19.66], [5.308, 6.481, 20.74], [3.176, 2.196, 16.815], [5.196, 10.113, 18.479], [6.662, 2.899, 14.254], [9.222, 4.128, 19.219], [1.855, 1.534, 17.763], [1.139, 8.426, 19.742], [5.104, 6.082, 17.974], [7.685, 8.344, 23.255], [8.848, 8.592, 17.284], [5.041, 8.341, 22.573], [9.881, 7.349, 16.841], [3.19, 9.765, 14.456], [3.514, 10.389, 19.012], [9.761, 3.922, 15.52], [0.059, 5.227, 14.843], [5.051, 4.666, 22.757], [0.429, 9.844, 14.497], [5.522, 9.003, 19.796], [8.376, 5.335, 18.449], [8.562, 4.072, 20.797], [1.8, 9.085, 15.131], [2.734, 6.58, 21.421], [5.302, 3.695, 14.772], [0.304, 0.756, 20.049], [10.299, 2.507, 14.792], [8.566, 1.627, 21.243], [4.946, 1.163, 22.495], [1.802, 9.293, 16.942], [5.253, 9.158, 17.128], [0.393, 4.518, 19.612], [4.632, 1.292, 17.203], [9.63, 5.093, 12.422]]}, "structure_after_r2SCAN": {"cell_angstrom": [10.5, 10.5, 32.0], "elements": "O Si O Si O O O O O O Si O Si O O O O Si O Si O O O Si O O Si O O O O Si Si Si O O Si O Si O O O O O O O Si Si Si O Si O Si Si O Si O O O O Si O Si Si O O O O O O Si O O Hf O O Hf Hf Hf Hf O Hf O O Hf O Hf Hf Hf Hf O Hf O O O Hf O O Hf Hf O O O O O O O O O O O Hf Hf O O O O O Hf O Hf Hf O Hf Hf O O O Hf O O O O O O O Hf O O O O O O O O Tc O O Tc Tc Tc Tc O O O O Tc O O O O Tc O O O O O O Tc O O O O O O O O O O O", "tags": "011100111010010010100100011001100000111000110001110100000111101111111011211212222112122221111221122112222122121211212221211211122221121111121211111111111111111111111111111111111111", "positions_angstrom": [[3.092, 1.121, 7.383], [0.326, 8.618, 11.168], [5.38, 5.898, 9.526], [5.808, 9.04, 10.588], [2.183, 6.984, 5.592], [3.866, 6.94, 7.633], [1.764, 2.186, 9.417], [10.188, 8.173, 9.731], [2.855, 0.726, 11.315], [9.058, 6.115, 8.301], [2.828, 9.828, 10.475], [5.565, 9.463, 7.225], [1.804, 0.98, 8.349], [0.238, 5.7, 10.24], [3.583, 2.873, 5.569], [0.832, 9.074, 6.23], [9.468, 1.44, 9.729], [8.568, 6.41, 6.791], [1.971, 10.085, 9.128], [7.041, 9.083, 7.786], [3.903, 4.361, 7.866], [10.439, 7.456, 12.219], [1.005, 6.893, 7.904], [4.42, 4.039, 6.352], [9.868, 6.897, 5.901], [5.71, 7.697, 11.453], [6.885, 1.2, 11.458], [9.535, 0.22, 5.222], [8.294, 2.97, 7.852], [0.551, 2.013, 11.753], [4.314, 9.374, 10.08], [8.001, 0.454, 5.755], [0.483, 0.132, 5.957], [3.167, 1.306, 5.778], [6.786, 10.088, 5.017], [8.024, 4.979, 6.168], [2.996, 4.982, 11.44], [7.128, 5.609, 11.541], [8.199, 4.467, 11.895], [7.524, 7.674, 7.033], [7.779, 2.079, 5.576], [0.487, 0.898, 7.404], [6.887, 8.907, 9.375], [9.534, 3.876, 17.366], [7.997, 10.326, 7.284], [5.934, 3.531, 6.559], [3.774, 6.914, 5.988], [8.273, 2.499, 9.405], [2.013, 2.093, 11.026], [1.963, 8.678, 11.214], [7.532, 3.424, 6.5], [4.481, 5.393, 11.957], [3.947, 5.738, 8.739], [5.308, 9.598, 5.628], [4.627, 8.132, 5.276], [0.841, 7.464, 6.38], [4.285, 0.281, 5.21], [6.897, 1.744, 9.914], [6.321, 10.212, 11.559], [10.219, 10.048, 11.514], [9.806, 1.076, 11.287], [4.343, 5.45, 5.524], [10.37, 6.708, 9.047], [5.677, 6.124, 11.118], [8.439, 3.703, 10.486], [1.783, 5.554, 12.342], [2.87, 3.371, 11.472], [2.866, 5.607, 9.928], [8.396, 1.276, 12.075], [1.712, 0.873, 5.146], [0.283, 5.916, 11.858], [5.93, 2.11, 12.422], [2.71, 2.952, 25.742], [0.252, 1.413, 22.516], [6.681, 8.0, 18.917], [7.91, 8.199, 27.696], [8.023, 6.532, 23.521], [9.207, 2.948, 27.324], [1.296, 8.2, 26.224], [3.959, 2.948, 27.326], [5.431, 9.948, 25.934], [5.667, 8.189, 22.115], [9.219, 0.994, 23.692], [7.96, 6.447, 25.739], [7.836, 10.044, 23.665], [7.91, 1.201, 27.696], [9.207, 6.447, 27.324], [9.208, 9.947, 27.325], [6.544, 1.198, 26.221], [7.575, 0.826, 20.409], [-0.732, 6.108, 22.643], [0.667, 4.679, 22.066], [1.545, 8.172, 24.126], [7.959, 9.947, 25.739], [2.661, 8.201, 27.7], [0.275, 10.057, 19.545], [8.046, 2.564, 19.283], [2.661, 4.705, 27.7], [1.295, 4.701, 26.225], [3.016, 2.877, 23.656], [7.2, 4.694, 24.025], [-0.149, 4.698, 27.747], [2.661, 1.201, 27.699], [7.911, 4.7, 27.697], [0.182, 6.45, 25.936], [5.672, 0.57, 19.473], [7.961, 2.948, 25.738], [5.104, 8.197, 27.744], [6.968, 9.791, 21.775], [5.432, 2.948, 25.936], [-0.737, 3.28, 22.749], [3.958, 9.947, 27.326], [0.325, 8.008, 22.412], [7.656, 3.695, 13.214], [5.103, 1.198, 27.747], [1.515, 4.719, 24.03], [0.182, 2.948, 25.937], [0.182, 9.95, 25.936], [6.545, 4.698, 26.221], [1.722, 2.832, 22.089], [1.294, 1.199, 26.225], [3.035, 6.357, 23.622], [1.674, 1.711, 16.153], [6.544, 8.199, 26.221], [2.775, 10.003, 23.646], [6.569, 1.196, 14.826], [1.264, 10.021, 22.266], [2.71, 9.949, 25.741], [3.958, 6.447, 27.325], [5.431, 6.448, 25.934], [2.71, 6.451, 25.74], [1.302, 7.108, 16.137], [9.158, 8.476, 23.417], [-0.147, 8.198, 27.748], [6.986, 6.814, 21.907], [6.73, 1.197, 24.186], [7.901, 2.83, 23.507], [8.666, 10.046, 18.872], [5.023, 3.98, 20.346], [-0.147, 1.197, 27.748], [2.248, 3.844, 17.761], [5.103, 4.697, 27.746], [1.496, 1.245, 24.173], [7.168, 9.245, 16.516], [7.235, 3.567, 15.634], [4.008, 5.321, 20.274], [2.378, 4.785, 20.466], [4.344, 6.48, 21.609], [2.061, 2.184, 17.713], [4.14, 10.143, 19.263], [6.334, 2.707, 14.163], [8.444, 4.226, 19.762], [0.836, 1.62, 18.839], [0.068, 8.394, 20.486], [4.206, 6.085, 18.802], [6.656, 8.246, 24.046], [7.874, 8.67, 17.921], [4.006, 8.326, 23.355], [9.041, 7.521, 17.545], [2.49, 9.478, 15.435], [2.452, 10.271, 19.784], [9.011, 4.046, 15.755], [-1.29, 5.632, 15.261], [4.005, 4.602, 23.507], [-0.189, 9.104, 14.915], [4.57, 8.992, 20.524], [7.711, 5.348, 18.753], [7.708, 4.395, 21.262], [1.073, 8.786, 16.02], [1.716, 6.507, 22.137], [4.8, 3.246, 14.54], [-0.848, 0.721, 20.897], [9.961, 3.036, 14.81], [7.226, 2.039, 21.816], [3.885, 1.103, 23.277], [0.69, 9.481, 17.671], [4.205, 9.256, 17.868], [-0.358, 4.527, 20.167], [3.576, 1.424, 18.223], [9.621, 4.989, 12.444]]}, "run_times": ["melt and quench of 2 cells with the learned potential PET-MAD, 64 runs (180 atoms): 2,883 to 8,793 s each on 4 vCPUs (AMD EPYC, Intel Xeon).", "r²SCAN relaxation, 114 runs (180 atoms): 167 to 1,161 s each on 16 vCPUs (AMD EPYC, Intel Xeon).", "HSE06 single point, 4 runs (180 atoms): 916 to 1,909 s each on 16 vCPUs (AMD EPYC, Intel Xeon).", "r²SCAN relaxation (180 atoms): 895 s on 16 vCPUs (AMD EPYC)."]}